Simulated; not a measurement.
{"title": "Selective deposition: binding and first reactions of SiMe₃(NMe₂) [(dimethylamino)trimethylsilane] on bare TiC(100)", "notation": "A star marks what is bound to the surface. Me is methyl and NMe₂ is dimethylamido.", "series": [{"series": "Selective deposition: SiMe₃(NMe₂) [(dimethylamino)trimethylsilane] on each surface", "what_changes": "the surface"}, {"series": "Selective deposition: each inhibitor on bare TiC(100)", "what_changes": "the inhibitor"}], "method": {"slab": "The slab was cut from the bulk crystal, with 4 atomic layers. The lowest 2 are held at the bulk's places. For this record DFT relaxed all but the 52 held atoms of the slab's 104 (Ti₅₂C₅₂), in a periodic cell of 11.02 by 11.02 Å at 90° (1.21 nm²) that is 27.5 Å high.", "dft": "Plane-wave PAW DFT, with a cutoff of 510 eV (around which the plane waves fade out), a 3×3 mesh of k-points centred on Γ, Gaussian smearing of 0.2 eV and a dipole correction. Each gas is one molecule in a box, at the same cutoff. Structures were converged on r²SCAN+rVV10's own forces, to 0.03 eV/Å unless a doubt says otherwise, by our optimiser, in which a learned potential only chooses the next point. Each energy is then a single point with a search for lower electronic states, magnetic ones included. The values in optB88-vdW, rev-vdW-DF2 and RPBE are such single points on r²SCAN+rVV10's structures, and not those methods' own minima or saddles. RPBE has no dispersion term, so can put a state that dispersion binds, as it does a large adsorbed molecule, far too high.", "search_for_poses": "Poses of the whole molecule were proposed by the learned potential PET-MAD-S 1.6.0 and another learned potential, from 240 starts and by brief heating. DFT relaxed 6 of the lowest. The bound state is the lowest that stayed whole, of those and of the reactions' own starts, and a lower one may exist.", "search_for_reactions": "The sorts of reaction were chosen by rule, from the molecule's groups and the face's sites. Each was searched with the potential PET-MAD (PET-MAD-S 1.6, learned from r²SCAN without spin), with D3(BJ) added, from many docked starts at a few sites of each kind and from the lowest poses, by climbing from half-made bonds and by driving them. DFT followed the likeliest paths of the likeliest sorts, going by their tops and by how firmly their products are held. A product is its own path's, and a lower one may lie at another site. A saddle has a negative curvature in DFT, and was followed down on both sides. No barrier was searched for between the gas, the bound state and a path's own start. A lower path, or another reaction altogether, may exist.", "warnings": "The optimiser's points go through the program's interface for dynamics, which can warn of a trajectory's energy whenever the search jumps to an unrelated structure. A real change of electronic state at a given structure shows against its single point, and is then listed as a doubt.", "states": "All of these are r²SCAN+rVV10's, unless a key names another method. An atom's number is its place in the cell, and a bonded neighbour is any atom within about 1.3 times the sum of the covalent radii, which at a saddle can be a mere contact. Energies count from the surface before the step, with any arriving gas far away. An imaginary wavenumber is from DFT's curvature along a direction that the optimiser's model gave, so its size is a lower limit. Where a molecule has no bound empty level, its LUMO is a state of its box. A d band's centre is taken from 10 eV below the Fermi level to 5 eV above. The dipole is the whole cell's, and is positive where its positive end is on top. Lists of vibrations hold the other atoms still, and so can give a smaller imaginary one. Positions are those of the molecule and the atoms that hold it, with the vacuum along +z."}, "known_errors": ["This method's transition states missed our check against measurements: r²SCAN+rVV10 put 18 of 19, mostly of small molecules on silicon and metals, lower against the gas than experiments do, and was off by 0.38 eV on average (76% of their mean size, or 3.7 decades in a rate at 250 °C), and rev-vdW-DF2 by 0.30 eV (59%). A second check judged r²SCAN+rVV10's mean errors by pass marks that we fixed beforehand. Its measurements are mostly of small molecules, and its desorptions mostly of weakly bound ones, near 200 K. The 55 free-energy barriers to desorption from metals were 22% off, mostly too high, which passes, but is no better than guessing one value for all (rev-vdW-DF2 was 30% off, mostly too low, and misses). Without Au and Ag r²SCAN+rVV10's error is 32%, which would miss. The 31 on bare oxides and graphite were 18% off, which passes (rev-vdW-DF2 was 29% off, and misses). The 20 prefactors of desorption were 1.5 decades off, mostly too high, which only just passes, but is no better than guessing one value for all. The 16 free-energy barriers to a first reaction on metals were 26% off, mostly too low, which misses (rev-vdW-DF2 was 26% off, mostly too low, and misses). The 14 free-energy barriers to a layer's decomposition on metals were 51% off, mostly too high, which misses, and is no better than guessing one value for all (rev-vdW-DF2 was 50% off, and misses). The worst was four times too high, in a perfect layer that left its fragments no free site, and 3 more layers gave no value. The 10 chances that a precursor reacts at a collision were 4.2 decades off, too high in 8, which misses, and is no better than guessing one value for all (rev-vdW-DF2 was 4.0 decades off, too high in 8, and misses). About half of those references are our estimates from the dose that saturates a face, whereas the calculation is for its best site. The 12 chances that H₂ or CH₄ reacts at a collision with a metal were 1.6 decades off, too high in 12, which passes (rev-vdW-DF2 was 1.0 decades off, too high in 10, and passes). The 43 full layers' densities were 27% off, which misses. On metals the outcome was right for 42 of 43 molecules that react on heating, and 18 of 27 that leave whole, which misses. Another 5 of its slowest cases hadn't ended. No rate was checked for a precursor of Mo, Ru or Hf, on a native oxide, or for any precursor on a layer.", "In r²SCAN+rVV10, 39 bound states moved by 0.02 eV on average (1% of the binding), and by 0.2 eV at most. The tops of 34 fastest reactions moved by 0.11 eV (11% of the barrier): four were lower by 0.1 to 0.5 eV, and three were higher, the worst by 0.8 and 1.2 eV. Once a slower reaction's top fell by 0.5 eV, which made it the fastest. Both searches share their potentials and their rules for sites, so they can miss the same path.", "Outside the rates, energies are electronic ones, extrapolated to no smearing, with no zero-point, thermal or entropy terms and no spin–orbit coupling. They hold for this slab and coverage, and the slab's size wasn't varied for this case.", "The face is one ideal slab, without steps, defects or impurities other than any that its description names, and it carries one such molecule in each cell.", "These are calculated steps on ideal slabs, and no forecast of whether or where a film grows, even where the methods agree. A rule that we built on such steps called 22 of 50 published cases of selective deposition rightly (44%), where always saying “no selectivity” gets 25."], "binding": {"value": {"quantity": "adsorption energy, which is negative where it binds. With its sign turned it's the barrier to desorption, if none lies in the way of adsorption", "eV": {"r²SCAN+rVV10": -1.09, "optB88-vdW": -1.1, "rev-vdW-DF2": -0.95, "RPBE": 0.61}, "agreement": "The slab's 3 methods with dispersion agree on the sign, and span 0.15 eV, or 14% of r²SCAN+rVV10's value. RPBE, without dispersion, has the opposite sign to r²SCAN+rVV10."}, "relaxed_poses_above_the_lowest_in_r²SCAN+rVV10_eV": "0.00, 0.00, 0.02, 0.42, 0.42, 0.42. These are the relaxations' own energies, before any search for a lower magnetic state.", "held_by": "1 bond between its N and the face's Ti", "shortest_distances_Å": {"its N to the face's Ti": 2.55}, "its_most_stretched_bond": "Si–N, by 4%", "states": {"the surface alone": {"bonded_neighbours_Å": {"Ti82": "C69 2.08, C95 2.16, C104 2.16, C94 2.16, C103 2.16", "Ti86": "C73 2.08, C95 2.16, C93 2.16, C99 2.16, C94 2.16"}, "bader_charges_e": {"Ti82": 1.78, "Ti86": 1.78}, "work_function_eV": 4.5, "d_band_centres_from_the_fermi_level_eV": {"Ti82": 1.31, "Ti86": 1.31}, "dipole_e_Å": -0.26}, "the free molecule": {"bonded_neighbours_Å": {"Si105": "N119 1.73, C106 1.87, C110 1.87, C114 1.88", "H109": "C106 1.09", "N119": "C118 1.45, C120 1.45, Si105 1.73"}, "bader_charges_e": {"Si105": 3.02, "H109": -0.01, "N119": -1.51}, "homo_lumo_gap_eV": {"r²SCAN+rVV10": 4.76}}, "the bound molecule": {"bonded_neighbours_Å": {"Ti82": "C103 2.17, C104 2.17, C94 2.17, C95 2.17, C69 2.19, N119 2.55", "Ti86": "C73 2.08, C99 2.16, C93 2.16, C95 2.16, C94 2.17", "Si105": "N119 1.80, C106 1.87, C110 1.87, C114 1.88", "H109": "C106 1.10", "N119": "C118 1.48, C120 1.48, Si105 1.80, Ti82 2.55"}, "bader_charges_e": {"Ti82": 1.82, "Ti86": 1.78, "Si105": 2.98, "H109": -0.01, "N119": -1.46, "sum over the atoms from the gas": -0.07}, "work_function_eV": 3.73, "dipole_e_Å": 0.27}}, "vibrations": {"method": "r²SCAN+rVV10, harmonic, with imaginary wavenumbers written as negative", "moving_atoms": "C5H15NSi", "zero_point_energy_less_the_reactants_eV": 0.06, "wavenumbers_per_cm": [3117, 3114, 3108, 3094, 3094, 3090, 3061, 3060, 3017, 3009, 3007, 2978, 2976, 2963, 2957, 1518, 1504, 1480, 1473, 1470, 1458, 1454, 1450, 1444, 1439, 1436, 1404, 1272, 1262, 1257, 1249, 1159, 1123, 1094, 1043, 923, 847, 845, 833, 743, 740, 714, 703, 684, 662, 592, 443, 361, 340, 308, 304, 272, 264, 262, 235, 221, 208, 185, 156, 149, 111, 93, 87, 70, 53, 32]}, "positions_Å": "C69 -0.85 4.24 10.33; C73 1.69 2.54 10.32; Ti82 -0.85 4.24 12.52; Ti86 1.70 2.54 12.41; C93 2.12 0.42 12.50; C94 -0.42 2.11 12.50; C95 1.28 4.66 12.51; C99 3.82 2.97 12.50; C103 -2.98 3.81 12.48; C104 -1.27 6.37 12.50; Si105 0.38 4.48 15.92; C106 1.58 3.10 15.52; H107 2.48 3.47 15.02; H108 1.89 2.57 16.42; H109 1.12 2.35 14.87; C110 0.96 6.21 15.52; H111 1.06 6.81 16.43; H112 0.24 6.74 14.88; H113 1.93 6.22 15.02; C114 0.06 4.41 17.77; H115 -0.64 5.17 18.11; H116 1.01 4.60 18.28; H117 -0.30 3.44 18.11; C118 -1.72 2.85 15.43; N119 -1.17 4.17 15.05; C120 -2.18 5.18 15.43; H121 -1.02 2.06 15.17; H122 -2.66 2.69 14.89; H123 -1.95 2.80 16.50; H124 -1.85 6.18 15.17; H125 -2.41 5.14 16.50; H126 -3.11 4.97 14.89"}, "reactions": [{"sort": "scission of its Si–NMe₂ bond", "equation": "SiMe₃(NMe₂) → SiMe₃* + NMe₂*", "reacting_bonds": {"where_the_path's_search_began": "with the molecule's Si brought to a Ti atom bonded to five C and eight Ti, and its N to a Ti atom bonded to five C and eight Ti", "bonds_to_break": ["Si105–N119"], "pairs_that_the_search_drew_together": ["Si105–Ti86", "N119–Ti82"]}, "outcome": "One saddle was found on the path. The product has a lower form, which a learned potential found and DFT relaxed, and the way to it wasn't calculated. The reaction energy is that form's.", "values": [{"quantity": "barrier, from the bound molecule to the highest saddle", "eV": {"r²SCAN+rVV10": 1.42, "optB88-vdW": 1.46, "rev-vdW-DF2": 1.39, "RPBE": 1.74}, "agreement": "The slab's 3 methods with dispersion span 0.07 eV, or 5% of r²SCAN+rVV10's value."}, {"quantity": "energy of the highest saddle, from the reactants apart", "eV": {"r²SCAN+rVV10": 0.33, "optB88-vdW": 0.36, "rev-vdW-DF2": 0.44, "RPBE": 2.34}, "agreement": "The slab's 3 methods with dispersion agree on the sign, and span 0.11 eV, or 33% of r²SCAN+rVV10's value. RPBE, without dispersion, has the same sign as r²SCAN+rVV10."}, {"quantity": "reaction energy with all the products on the surface, from the reactants apart", "eV": {"r²SCAN+rVV10": -1.1, "optB88-vdW": -0.94, "rev-vdW-DF2": -0.93, "RPBE": 1.13}, "agreement": "The slab's 3 methods with dispersion agree on the sign, and span 0.17 eV, or 15% of r²SCAN+rVV10's value. RPBE, without dispersion, has the opposite sign to r²SCAN+rVV10."}], "states": [{"state": "the path's start", "is": "a minimum", "energy_eV": -1.09, "lengths_Å": {"Si105–N119": 1.8, "Si105–Ti86": 4.23, "N119–Ti82": 2.55}, "bonded_neighbours_Å": {"Ti82": "C104 2.17, C95 2.17, C103 2.17, C94 2.17, C69 2.19, N119 2.55", "Ti86": "C73 2.08, C94 2.16, C99 2.16, C93 2.16, C95 2.17", "Si105": "N119 1.80, C106 1.87, C110 1.87, C114 1.88", "N119": "C120 1.48, C118 1.48, Si105 1.80, Ti82 2.55"}, "bader_charges_e": {"Ti82": 1.82, "Ti86": 1.78, "Si105": 2.98, "N119": -1.46, "sum over the atoms from the gas": -0.07}, "work_function_eV": 3.72, "dipole_e_Å": 0.27}, {"state": "the saddle", "is": "a saddle", "energy_eV": 0.33, "lengths_Å": {"Si105–N119": 2.0, "Si105–Ti86": 3.17, "N119–Ti82": 2.2}, "imaginary_wavenumber_per_cm": 121, "bonded_neighbours_Å": {"Ti82": "C104 2.15, C94 2.18, C103 2.19, C95 2.19, C69 2.23, N119 2.20", "Ti86": "C73 2.10, C99 2.14, C95 2.17, C93 2.17, C94 2.22, Si105 3.17", "Si105": "C110 1.90, C114 1.93, C106 1.99, C94 2.25, N119 2.00, Ti86 3.17", "N119": "C118 1.47, C120 1.48, Si105 2.00, Ti82 2.20"}, "bader_charges_e": {"Ti82": 1.86, "Ti86": 1.79, "Si105": 2.81, "N119": -1.35, "sum over the atoms from the gas": -0.1}, "work_function_eV": 4.25, "dipole_e_Å": -0.08, "other_bonds_since_the_reactants": "Ti80–C106, Ti80–H108 and C94–Si105 formed"}, {"state": "the path's end", "is": "a minimum", "energy_eV": -0.46, "lengths_Å": {"Si105–N119": 3.13, "Si105–Ti86": 3.09, "N119–Ti82": 2.04}, "bonded_neighbours_Å": {"Ti82": "N119 2.04, C104 2.16, C103 2.20, C95 2.20, C94 2.26, C69 2.34", "Ti86": "C73 2.08, C99 2.12, C95 2.17, C93 2.18, C94 2.22, Si105 3.09", "Si105": "C110 1.89, C114 1.89, C94 1.90, C106 1.93, Ti80 2.80, Ti81 3.09, Ti86 3.09", "N119": "C118 1.45, C120 1.45, Ti82 2.04"}, "bader_charges_e": {"Ti82": 1.87, "Ti86": 1.78, "Si105": 2.86, "N119": -1.13, "sum over the atoms from the gas": 0.14}, "work_function_eV": 4.03, "dipole_e_Å": 0.07, "other_bonds_since_the_reactants": "Ti80–Si105, Ti80–C106, Ti81–Si105 and C94–Si105 formed"}, {"state": "the settled product", "bonded_neighbours_Å": {"Ti82": "C69 2.11, C94 2.18, C104 2.18, C103 2.19, C95 2.19, N119 2.26", "Ti86": "C73 2.07, C99 2.12, C95 2.16, C93 2.18, C94 2.23, Si105 3.08", "Si105": "C94 1.88, C114 1.88, C110 1.89, C106 1.91, Ti80 2.84, Ti86 3.08, Ti81 3.09", "N119": "C118 1.47, C120 1.48, C104 1.50, Ti82 2.26"}, "bader_charges_e": {"Ti82": 1.79, "Ti86": 1.77, "Si105": 2.87, "N119": -1.06}, "work_function_eV": 3.42, "dipole_e_Å": 0.46}], "vibrations_at_its_top": {"method": "r²SCAN+rVV10, harmonic, with imaginary wavenumbers written as negative", "moving_atoms": "C6H15NSi", "zero_point_energy_less_the_reactants_eV": 0.08, "wavenumbers_per_cm": [3132, 3119, 3113, 3108, 3100, 3093, 3050, 3033, 3027, 3018, 3006, 2959, 2958, 2950, 2868, 1539, 1509, 1501, 1485, 1475, 1466, 1458, 1446, 1437, 1424, 1410, 1398, 1317, 1287, 1262, 1227, 1157, 1113, 1096, 1031, 909, 890, 815, 799, 779, 740, 689, 659, 592, 583, 529, 523, 511, 490, 479, 418, 389, 367, 322, 320, 306, 296, 270, 262, 259, 250, 232, 226, 175, 127, 91, 77, 59, -115]}, "positions_Å": {"the saddle": "C69 10.17 4.23 10.32; C73 12.70 2.54 10.34; Ti80 11.01 0.00 12.46; Ti82 10.17 4.25 12.55; Ti86 12.74 2.55 12.44; C93 13.15 0.42 12.49; C94 10.58 2.11 12.69; C95 12.31 4.67 12.48; C99 14.84 2.97 12.49; C103 8.03 3.81 12.47; C104 9.74 6.36 12.50; Si105 10.82 2.14 14.93; C106 10.79 0.15 15.02; H107 9.79 -0.18 15.31; H108 11.18 -0.65 14.37; H109 11.44 0.01 15.89; C110 12.68 2.42 15.23; H111 13.19 1.47 15.29; H112 12.75 2.92 16.20; H113 13.27 3.08 14.58; C114 10.02 2.09 16.69; H115 10.16 3.02 17.25; H116 10.49 1.29 17.27; H117 8.95 1.88 16.67; C118 11.12 5.00 15.41; N119 10.22 4.04 14.74; C120 8.89 4.32 15.32; H121 12.13 4.94 15.00; H122 11.17 4.82 16.49; H123 10.75 6.02 15.26; H124 8.17 3.56 15.03; H125 8.52 5.28 14.95; H126 8.93 4.38 16.41", "the settled product": "C69 10.17 4.24 10.35; C73 12.70 2.54 10.34; Ti80 11.03 -0.04 12.42; Ti81 8.42 1.69 12.41; Ti82 10.17 4.25 12.46; Ti86 12.76 2.55 12.41; C93 13.16 0.42 12.50; C94 10.59 2.12 12.68; C95 12.31 4.67 12.48; C99 14.83 2.97 12.50; C103 8.02 3.81 12.48; C104 9.74 6.37 12.74; Si105 10.66 1.82 14.54; C106 10.91 0.01 15.11; H107 9.94 -0.41 15.40; H108 11.41 -0.76 14.51; H109 11.54 0.10 16.00; C110 12.06 2.76 15.37; H111 13.06 2.51 14.98; H112 12.08 2.47 16.43; H113 11.94 3.84 15.31; C114 9.05 2.25 15.42; H115 9.15 1.95 16.47; H116 8.18 1.70 15.03; H117 8.81 3.31 15.38; C118 10.96 6.32 14.93; N119 9.86 5.76 14.11; C120 8.64 5.87 14.92; H121 10.97 5.82 15.90; H122 10.83 7.40 15.07; H123 11.94 6.09 14.48; H124 8.33 6.91 15.04; H125 8.81 5.43 15.91; H126 7.82 5.27 14.48"}}, {"sort": "scission of one of its C–H bonds", "equation": "SiMe₃(NMe₂) → C₅H₁₄NSi* + H*, by C–H scission", "reacting_bonds": {"where_the_path's_search_began": "at a C bonded to three H and one Si, with the molecule's H brought to a C atom bonded to five Ti, and its C to a Ti atom bonded to five C and eight Ti", "bonds_to_break": ["C106–H107"], "pairs_that_the_search_drew_together": ["H107–C97", "C106–Ti89"]}, "outcome": "One saddle was found on the path.", "values": [{"quantity": "barrier, from the bound molecule to the highest saddle", "eV": {"r²SCAN+rVV10": 1.07, "optB88-vdW": 1.12, "rev-vdW-DF2": 1.07, "RPBE": 1.23}, "agreement": "The slab's 3 methods with dispersion span 0.05 eV, or 5% of r²SCAN+rVV10's value."}, {"quantity": "energy of the highest saddle, from the reactants apart", "eV": {"r²SCAN+rVV10": -0.02, "optB88-vdW": 0.02, "rev-vdW-DF2": 0.11, "RPBE": 1.83}, "agreement": "The slab's 3 methods with dispersion lie on both sides of zero, and span 0.13 eV."}, {"quantity": "reaction energy with all the products on the surface, from the reactants apart", "eV": {"r²SCAN+rVV10": -0.18, "optB88-vdW": -0.14, "rev-vdW-DF2": 0.01, "RPBE": 1.72}, "agreement": "The slab's 3 methods with dispersion lie on both sides of zero, and span 0.19 eV, or 106% of r²SCAN+rVV10's value. RPBE, without dispersion, has the opposite sign to r²SCAN+rVV10."}], "states": [{"state": "the saddle", "is": "a saddle", "energy_eV": -0.02, "lengths_Å": {"C106–H107": 1.57, "H107–C97": 1.3, "C106–Ti89": 2.42}, "imaginary_wavenumber_per_cm": 912, "bonded_neighbours_Å": {"Ti89": "H107 1.92, C102 2.14, C101 2.18, C98 2.19, C76 2.20, C97 2.22, C106 2.42", "C97": "H107 1.30, Ti84 2.14, Ti85 2.19, Ti63 2.19, Ti88 2.22, Ti89 2.22", "C106": "H108 1.09, H109 1.10, Si105 1.84, Ti89 2.42", "H107": "C97 1.30, Ti89 1.92"}, "bader_charges_e": {"Ti89": 1.81, "C97": -1.66, "C106": -1.15, "H107": 0.18, "sum over the atoms from the gas": -0.26}, "work_function_eV": 3.92, "dipole_e_Å": 0.14, "other_bonds_since_the_reactants": "Ti88–N119 formed"}, {"state": "the path's end", "is": "a minimum", "energy_eV": -0.18, "lengths_Å": {"C106–H107": 2.23, "H107–C97": 1.12, "C106–Ti89": 2.26}, "bonded_neighbours_Å": {"Ti89": "C102 2.14, C101 2.18, C98 2.21, C97 2.25, C106 2.26, C76 2.30", "C97": "H107 1.12, Ti84 2.17, Ti63 2.18, Ti85 2.21, Ti88 2.23, Ti89 2.25", "C106": "H109 1.10, H108 1.10, Si105 1.83, Ti89 2.26", "H107": "C97 1.12"}, "bader_charges_e": {"Ti89": 1.84, "C97": -1.49, "C106": -1.24, "H107": 0.03, "sum over the atoms from the gas": -0.55}, "work_function_eV": 4.09, "dipole_e_Å": 0.02, "other_bonds_since_the_reactants": "Ti88–N119 formed"}]}], "rates": {"about": "Rates are by transition-state theory, from each named method's energies on r²SCAN+rVV10's structures, with a value for each temperature. The spread is the range of the methods' logarithms. rev-vdW-DF2 and optB88-vdW are close kin, so their agreement shows little. Gases are ideal, with their translation, rigid rotation, symmetry number and spin. Calculated vibrations are r²SCAN+rVV10's harmonic ones, of the whole molecule and of the surface's light atoms that it engages. A small imaginary one counts as real, and any under 50 cm⁻¹ is raised to that. Estimated vibrations come from a rule of ours, which turns a gas's rigid motions into soft vibrations and is fitted to calculated ones, so their prefactors are only typical ones. On 919 calculated states, most of them outside that fit, it misses the free energy's thermal part by 12% on average (about 13-fold in a rate at 280 °C), and by far more with bulky ligands, so it's shifted to match a like calculated state where there is one. Every site is taken to cover 0.2 nm², to match the calculated one, to ignore its neighbours and to trap each molecule that strikes it while it's empty. Desorption follows from that by detailed balance. “At once” marks a constant over kT/h, about 10¹³ s⁻¹, where this theory fails and no spread is given. A reaction's rate is how fast an unreacted site is converted for good, if that were its only reaction. A product can fall back until its by-product leaves, or until a further step uses it up, which is assumed to take a second. Only the time that a site spends unreacted is counted, so a rate can exceed that step's. The rate includes the wait for a molecule, so it can't exceed the collisions, and methods that all reach that limit may still differ on the barrier. Tunnelling, other conformers and a weakly bound molecule's free gliding are left out, so the spread isn't the whole error. These are single steps on an ideal face, and not rates of growth.", "celsius": [150, 250, 350, 450], "gas_pressure_Pa": 10, "log10_collisions_with_a_site_per_second": [4.4, 4.3, 4.3, 4.3], "the_whole_molecule": {"vibrations": "calculated", "entropy_of_adsorption_J_per_mol_K_at_250_C_and_1_bar": -211, "desorption": {"log10_rate_constant_per_second": {"r²SCAN+rVV10": [7.3, 9.6, 11.1, 12.2], "rev-vdW-DF2": [9.0, 11.0, 12.2, 13.2], "optB88-vdW": [7.2, 9.5, 11.0, 12.1], "spread": [1.8, 1.5, 1.2, 1.1]}}, "log10_share_of_sites_taken_if_it_did_not_react": {"r²SCAN+rVV10": [-3.0, -5.3, -6.8, -7.9], "rev-vdW-DF2": [-4.6, -6.6, -8.0, -8.9], "optB88-vdW": [-2.8, -5.2, -6.8, -7.9], "spread": [1.8, 1.4, 1.2, 1.0]}}, "reactions": [{"equation": "SiMe₃(NMe₂) → SiMe₃* + NMe₂*", "note": "By r²SCAN+rVV10 at 450 °C its product mostly falls back, so its rate rests on the assumed further step, and would be higher if that is quicker.", "vibrations": "calculated", "over_its_transition_state_from_the_bound_molecule": {"log10_rate_constant_per_second": {"r²SCAN+rVV10": [-6.1, -2.9, -0.7, 0.9], "rev-vdW-DF2": [-5.7, -2.6, -0.4, 1.1], "optB88-vdW": [-6.5, -3.2, -1.0, 0.7], "spread": [0.8, 0.6, 0.6, 0.4]}}, "log10_reverse_rate_constant_per_second": {"r²SCAN+rVV10": [-5.2, -2.0, 0.2, 1.8], "rev-vdW-DF2": [-4.5, -1.4, 0.7, 2.3], "optB88-vdW": [-3.6, -0.7, 1.3, 2.8], "spread": [1.6, 1.3, 1.1, 1.0]}, "log10_rate_of_first_reaching_its_product_per_site_per_second": {"r²SCAN+rVV10": [-9.1, -8.1, -7.5, -7.0], "rev-vdW-DF2": [-10.4, -9.2, -8.4, -7.8], "optB88-vdW": [-9.4, -8.4, -7.7, -7.2], "spread": [1.3, 1.1, 0.9, 0.8]}, "log10_rate_per_site_per_second_if_it_were_the_only_reaction": {"r²SCAN+rVV10": [-9.1, -8.2, -7.9, -8.9], "rev-vdW-DF2": [-10.4, -9.2, -9.2, -10.0], "optB88-vdW": [-9.4, -8.5, -9.1, -10.0], "spread": [1.3, 1.0, 1.3, 1.1]}}, {"equation": "SiMe₃(NMe₂) → C₅H₁₄NSi* + H*, by C–H scission", "note": "By r²SCAN+rVV10 at 150 °C its product mostly falls back, so its rate rests on the assumed further step, and would be higher if that is quicker.", "vibrations": "calculated and estimated", "over_its_transition_state_from_the_bound_molecule": {"log10_rate_constant_per_second": {"r²SCAN+rVV10": [-1.3, 1.0, 2.6, 3.7], "rev-vdW-DF2": [-1.2, 1.1, 2.6, 3.8], "optB88-vdW": [-1.9, 0.5, 2.2, 3.4], "spread": [0.7, 0.6, 0.4, 0.4]}}, "log10_rate_per_site_per_second_if_it_were_the_only_reaction": {"r²SCAN+rVV10": [-14.8, -15.1, -15.2, -15.3], "rev-vdW-DF2": [-17.1, -16.9, -16.7, -16.6], "optB88-vdW": [-15.3, -15.5, -15.5, -15.6], "spread": [2.3, 1.8, 1.5, 1.3]}}]}, "run_times": ["placing of the adsorbate's starts, by geometry alone: 6 s on 4 vCPUs (AMD EPYC).", "relaxations with a learned potential, and not DFT, 2 runs (126 atoms): 4 to 33 s each on one shared H100.", "anneals by molecular dynamics, and relaxations with a learned potential, and not DFT, 3 runs (126 atoms): 46 to 61 s each on one shared H100.", "search for poses with the learned potential PET-MAD-S 1.6.0 and D3 (126 atoms): 2,432 s on 16 vCPUs (AMD EPYC).", "r²SCAN+rVV10 relaxation, with the learned potential PET-MAD choosing the steps, 9 runs (104 to 126 atoms): 159 to 1,667 s each on 16 vCPUs (AMD EPYC, Intel Xeon).", "r²SCAN+rVV10 single point, with a search for lower electronic states, 10 runs (104 to 126 atoms): 529 to 2,177 s each on 16 vCPUs (AMD EPYC, Intel Xeon).", "r²SCAN+rVV10 relaxation of a molecule in the DFT code, with the learned potential PET-MAD choosing the steps (22 atoms): 38 s on 8 vCPUs (AMD EPYC).", "r²SCAN+rVV10 single point of a molecule in the DFT code, with a search for lower electronic states (22 atoms): 36 s on 8 vCPUs (AMD EPYC).", "search for the step's paths with the learned potential PET-MAD and D3(BJ), 2 runs (126 atoms): 3,252 to 6,465 s each on 16 vCPUs (AMD EPYC).", "r²SCAN+rVV10 search for saddles and their ends in the DFT code, with the learned potential PET-MAD choosing the steps, 2 runs (126 atoms): 2,722 to 3,406 s each on 32 vCPUs (AMD EPYC, Intel Xeon).", "rev-vdW-DF2 single point of a molecule in the DFT code, with a search for lower electronic states (22 atoms): 27 s on 8 vCPUs (AMD EPYC).", "optB88-vdW single point of a molecule in the DFT code, with a search for lower electronic states (22 atoms): 24 s on 8 vCPUs (AMD EPYC).", "RPBE single point of a molecule in the DFT code, with a search for lower electronic states (22 atoms): 15 s on 8 vCPUs (AMD EPYC).", "rev-vdW-DF2 single point, with a search for lower electronic states, 3 runs (104 to 126 atoms): 354 to 1,303 s each on 16 vCPUs (AMD EPYC, Intel Xeon).", "optB88-vdW single point, with a search for lower electronic states, 3 runs (104 to 126 atoms): 629 to 1,677 s each on 16 vCPUs (Intel Xeon).", "RPBE single point, with a search for lower electronic states, 3 runs (104 to 126 atoms): 361 to 474 s each on 16 vCPUs (AMD EPYC, Intel Xeon).", "rev-vdW-DF2 single points on 3 structures in the DFT code, with a search for lower electronic states, 2 runs (126 atoms): 1,223 to 3,315 s each on 16 vCPUs (AMD EPYC, Intel Xeon).", "optB88-vdW single points on 3 structures in the DFT code, with a search for lower electronic states, 2 runs (126 atoms): 1,230 to 1,475 s each on 16 vCPUs (AMD EPYC).", "RPBE single points on 3 structures in the DFT code, with a search for lower electronic states, 2 runs (126 atoms): 932 to 2,129 s each on 16 vCPUs (AMD EPYC, Intel Xeon).", "r²SCAN+rVV10 force constants by finite differences in the DFT code, 8 runs (104 to 126 atoms): 743 to 9,975 s each on 16 vCPUs (AMD EPYC, Intel Xeon).", "r²SCAN+rVV10 force constants by finite differences in the DFT code (22 atoms): 1,002 s on 8 vCPUs (AMD EPYC)."]}